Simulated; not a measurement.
{"material": "amorphous Hf₀.₇Ga₀.₃O₁.₈₅ on monolayer MoS₂", "family": "amorphous insulators on monolayer channels", "design": {"channel": "MoS2", "host": "Hf", "guest": "Ga", "share": 0.3, "nitrogen": 0}, "what": "one periodic stack of amorphous Hf₀.₇Ga₀.₃O₁.₈₅ and monolayer MoS₂, with two interfaces", "formula": "Ga12Hf28Mo12H8O78S24", "method": "A stack is periodic, with one perfect trigonal prismatic sheet of 12 formula units between the two faces of a film of the insulator. The film was melted and quenched alone by the learned potential PET-MAD, with every mass set to 25 u, and four hydrogens on each face, which extra anions balance (two H₂O in an oxide). Restraints kept it within 21 Å, the anions apart, and each hydrogen on an anion near its face. That potential, with D3's dispersion, laid the sheet on the film and set the stack's height. Then r²SCAN+rVV10 relaxed its atoms for up to about eight steps at Γ, and r²SCAN at one other k-point lined up the sheet and the film's middle by the potentials at their atoms. The insulator's edges are medians over 6 cells of the glass alone, which PET-MAD quenched and r²SCAN relaxed. They are from PBE0 with 1/ε∞ of exact exchange, in one snapshot of PET-MAD's zero-point and 300 K vibrations. The sheet is cut from the 2H crystal, as r²SCAN+rVV10 relaxes that. Its edges are the free sheet's in HSE06, each moved as spin–orbit coupling moves r²SCAN's. The code is our DFT code, but for the crystal, the spin–orbit shifts and the glass's ε∞, which are VASP's.", "check_against_measurements": {"summary": "This method failed its check, against 20 barriers for holes by photoemission on MoS₂ and WS₂ of one or more layers. A change of insulator was 1.31 eV off (root mean square), where 0.5 was allowed and predicting no change gives 1.28. The values were 1.0 eV off, and the worst, one each of TiO₂ and ZnO, 2.5 eV. Three changes of channel on silica were 0.95 eV off, against 0.57. Six conduction edges by internal photoemission were from 0.4 eV too low to 1.4 eV too high. These figures are from before hydrogen was tethered to the anions in the melt. The channel's gap, which the barrier for electrons subtracts, is unchecked, as are the density, the permittivity and the bonds.", "properties": {}}, "caveats": ["The barriers rest on the dipoles of the film's faces, which the potential and the assumed amount of hydrogen set, and the standard errors leave that out. The potential feels no long-range field, and nothing keeps a film unpolarised. So a stack's barriers are for the film's middle, between faces whose own can differ by 2 eV. An insulator that is grown on a sheet may meet it quite differently, and its screening of the sheet's gap isn't included.", "A stack has a gap if r²SCAN gives it over 0.3 eV at its one k-point. The others are averaged in, and the mean is unsound if they are the majority.", "By our own rule, a cell is partly crystallised if its cations' strongest Bragg peak is over half a perfect crystal's. Glassy ones have 0.15 to 0.4 of it, and some lie between.", "The hybrid's gaps of these glasses can miss those of real films by about 2 eV either way. Silica's is 9.9 eV against a measured 8.9 (Afanas'ev and Stesmans, 2000).", "The quick quench leaves defects in some films, such as molecules of water, or silicon with under four anions."], "against_photoemission": "This very pair wasn't compared. In the check's HfO₂ on multilayer MoS₂, the barrier for holes is 0.19 eV above the median of 2 series of measurements (whose values span 0.2 eV). This design may miss by another amount.", "this_stack": {"electron_barrier_ev": 2.039, "hole_barrier_ev": 1.84, "r2scan_gap_at_one_k_point_ev": 2.143}, "mean_of_all_stacks": {"electron_barrier_ev": 1.877, "hole_barrier_ev": 2.002, "percent_with_a_gap": 100.0}, "partly_crystallised": false, "strongest_bragg_peak_of_the_cations": 0.273, "closest_pair_across_without_hydrogen": {"atoms": "S–O", "angstrom": 3.08}, "hydrogens_on_no_anion": 0, "oxygens_with_two_or_more_hydrogens": 0, "quench_ps": 15.0, "structure_from_learned_potential": {"lattice_angstrom": [[11.0, 0.0, 0.0], [-5.5, 9.526, 0.0], [0.0, 0.0, 26.061]], "sites_fractional": [["Mo", 0.1687, 0.6693, 0.0548], ["S", 0.8371, 0.3373, 0.9957], ["S", 0.8361, 0.3376, 0.115], ["Mo", 0.336, 0.0037, 0.055], ["S", 0.0025, 0.6699, 0.9955], ["S", 0.0033, 0.67, 0.1148], ["Mo", 0.1701, 0.1707, 0.0559], ["S", 0.8366, 0.8361, 0.9965], ["S", 0.8365, 0.8365, 0.1151], ["Mo", 0.3361, 0.5035, 0.0554], ["S", 0.0047, 0.1721, 0.9966], ["S", 0.0034, 0.171, 0.1156], ["Mo", 0.5024, 0.836, 0.055], ["S", 0.1693, 0.5025, 0.9957], ["S", 0.17, 0.5047, 0.115], ["Mo", 0.503, 0.3374, 0.0555], ["S", 0.1693, 0.0042, 0.9958], ["S", 0.17, 0.0034, 0.1151], ["Mo", 0.6691, 0.6694, 0.0555], ["S", 0.3362, 0.3369, 0.996], ["S", 0.3369, 0.3379, 0.1153], ["Mo", 0.8376, 0.004, 0.0556], ["S", 0.5029, 0.6694, 0.9957], ["S", 0.5027, 0.6704, 0.115], ["Mo", 0.6696, 0.171, 0.0551], ["S", 0.3361, 0.8366, 0.9951], ["S", 0.3349, 0.8361, 0.1142], ["Mo", 0.8363, 0.5038, 0.0553], ["S", 0.503, 0.1714, 0.9956], ["S", 0.5026, 0.1704, 0.1148], ["Mo", 0.0035, 0.8364, 0.0555], ["S", 0.6694, 0.5033, 0.9958], ["S", 0.6699, 0.5038, 0.1151], ["Mo", 0.0034, 0.3375, 0.0558], ["S", 0.6704, 0.004, 0.9958], ["S", 0.6697, 0.004, 0.1144], ["Hf", 0.8204, 0.161, 0.4467], ["Hf", 0.1184, 0.6159, 0.3418], ["O", 0.349, 0.4349, 0.7519], ["O", 0.2237, 0.1976, 0.6125], ["O", 0.7879, 0.9869, 0.4044], ["Ga", 0.2622, 0.8866, 0.7251], ["O", 0.5685, 0.8814, 0.3304], ["O", 0.4291, 0.3211, 0.5222], ["Hf", 0.1008, 0.0206, 0.6683], ["Hf", 0.0247, 0.8808, 0.4755], ["Hf", 0.6773, 0.8218, 0.4543], ["O", 0.9328, 0.0081, 0.603], ["Hf", 0.3634, 0.1365, 0.4839], ["Hf", 0.0696, 0.1712, 0.5566], ["O", 0.0612, 0.4317, 0.297], ["O", 0.6642, 0.8353, 0.6096], ["O", 0.1504, 0.5707, 0.4982], ["O", 0.5902, 0.6657, 0.3993], ["O", 0.8902, 0.6578, 0.6924], ["Hf", 0.9556, 0.6497, 0.6166], ["O", 0.4141, 0.1096, 0.5708], ["O", 0.883, 0.8479, 0.8044], ["Hf", 0.5634, 0.0503, 0.537], ["Hf", 0.4575, 0.7417, 0.6369], ["O", 0.7204, 0.0205, 0.7951], ["O", 0.265, 0.5387, 0.653], ["O", 0.8627, 0.909, 0.5003], ["O", 0.2097, 0.9998, 0.4305], ["O", 0.3202, 0.8235, 0.8576], ["O", 0.4651, 0.9048, 0.5934], ["Ga", 0.1885, 0.3864, 0.7921], ["O", 0.1562, 0.7121, 0.5802], ["O", 0.8027, 0.7529, 0.3187], ["O", 0.0266, 0.5241, 0.6507], ["Ga", 0.8954, 0.7842, 0.7415], ["O", 0.2318, 0.5124, 0.8416], ["Hf", 0.7905, 0.7976, 0.5659], ["O", 0.8865, 0.1058, 0.303], ["O", 0.6828, 0.6094, 0.749], ["O", 0.1953, 0.5612, 0.4012], ["O", 0.0699, 0.8638, 0.6187], ["O", 0.4308, 0.4529, 0.5987], ["Ga", 0.5636, 0.9236, 0.7581], ["O", 0.7545, 0.6305, 0.6095], ["O", 0.8946, 0.9338, 0.7004], ["O", 0.0661, 0.7224, 0.4517], ["O", 0.4449, 0.2658, 0.4192], ["O", 0.7204, 0.2225, 0.3927], ["Hf", 0.1555, 0.5221, 0.5794], ["O", 0.2976, 0.6992, 0.2973], ["Ga", 0.6404, 0.3228, 0.4213], ["O", 0.2951, 0.0231, 0.6701], ["O", 0.9972, 0.1888, 0.4859], ["O", 0.141, 0.2138, 0.6979], ["Ga", 0.3889, 0.0177, 0.8338], ["O", 0.9867, 0.2693, 0.3928], ["Hf", 0.2095, 0.9522, 0.3565], ["O", 0.9056, 0.4892, 0.35], ["O", 0.1925, 0.6998, 0.7585], ["O", 0.4766, 0.3344, 0.6686], ["O", 0.3724, 0.6415, 0.5657], ["Hf", 0.4313, 0.7101, 0.3648], ["Ga", 0.5174, 0.6105, 0.7529], ["O", 0.156, 0.06, 0.518], ["O", 0.4907, 0.9413, 0.2224], ["O", 0.5137, 0.6052, 0.6797], ["Hf", 0.2734, 0.7582, 0.4577], ["O", 0.5417, 0.1238, 0.871], ["O", 0.0861, 0.028, 0.3394], ["Hf", 0.3246, 0.3878, 0.6709], ["O", 0.0503, 0.7545, 0.3387], ["Hf", 0.6697, 0.524, 0.6761], ["O", 0.203, 0.3869, 0.5316], ["Ga", 0.9922, 0.2262, 0.7238], ["O", 0.7438, 0.3992, 0.6546], ["O", 0.8709, 0.0241, 0.8965], ["O", 0.5803, 0.1918, 0.4818], ["O", 0.7216, 0.1687, 0.5803], ["O", 0.7729, 0.5062, 0.4452], ["O", 0.6228, 0.6805, 0.5155], ["O", 0.461, 0.768, 0.4433], ["O", 0.3399, 0.4472, 0.4484], ["O", 0.3788, 0.0451, 0.315], ["O", 0.8865, 0.8121, 0.4135], ["O", 0.8422, 0.1632, 0.6808], ["Hf", 0.5323, 0.0163, 0.2914], ["O", 0.9164, 0.3667, 0.4702], ["Hf", 0.8484, 0.3124, 0.6265], ["Hf", 0.8295, 0.6299, 0.368], ["O", 0.0814, 0.415, 0.7401], ["O", 0.102, 0.9061, 0.7336], ["Hf", 0.1252, 0.3941, 0.4548], ["O", 0.5952, 0.896, 0.6918], ["O", 0.9285, 0.724, 0.5329], ["O", 0.6397, 0.4545, 0.361], ["O", 0.6725, 0.9919, 0.4906], ["O", 0.9151, 0.4769, 0.5666], ["O", 0.0257, 0.3098, 0.5992], ["O", 0.4247, 0.9724, 0.7667], ["O", 0.0351, 0.1989, 0.7929], ["Hf", 0.4671, 0.455, 0.3877], ["Ga", 0.4171, 0.2707, 0.595], ["Ga", 0.1565, 0.5819, 0.7022], ["O", 0.3795, 0.5155, 0.3375], ["O", 0.2484, 0.0545, 0.8309], ["Hf", 0.4216, 0.5059, 0.5261], ["Hf", 0.8807, 0.0145, 0.8229], ["O", 0.3002, 0.7868, 0.6702], ["O", 0.3504, 0.9324, 0.4997], ["Ga", 0.7758, 0.9712, 0.6603], ["Hf", 0.8676, 0.2865, 0.3338], ["Hf", 0.8853, 0.9426, 0.3463], ["O", 0.4725, 0.7346, 0.7829], ["Hf", 0.2861, 0.9099, 0.6075], ["O", 0.2921, 0.8111, 0.3814], ["O", 0.7059, 0.1953, 0.2861], ["Ga", 0.2929, 0.6807, 0.8126], ["Hf", 0.9319, 0.5469, 0.4933], ["H", 0.3108, 0.6594, 0.2664], ["H", 0.8419, 0.0852, 0.2699], ["H", 0.5427, 0.9785, 0.1912], ["H", 0.1335, 0.4069, 0.2934], ["H", 0.618, 0.1101, 0.8604], ["H", 0.1809, 0.0, 0.8045], ["H", 0.326, 0.8094, 0.8939], ["H", 0.881, 0.9685, 0.9227]]}, "structure_after_r2scan": {"lattice_angstrom": [[11.0, 0.0, 0.0], [-5.5, 9.526, 0.0], [0.0, 0.0, 26.061]], "sites_fractional": [["Mo", 0.1647, 0.6838, 0.0552], ["S", 0.8319, 0.3513, 0.9955], ["S", 0.8311, 0.3508, 0.1154], ["Mo", 0.3319, 0.0179, 0.0551], ["S", 0.9981, 0.6843, 0.9955], ["S", 0.9988, 0.6839, 0.1155], ["Mo", 0.1652, 0.1844, 0.0559], ["S", 0.8318, 0.8497, 0.9967], ["S", 0.8319, 0.8508, 0.1156], ["Mo", 0.3316, 0.5176, 0.0556], ["S", 0.9993, 0.1853, 0.9961], ["S", 0.9985, 0.1846, 0.1158], ["Mo", 0.4983, 0.8507, 0.0552], ["S", 0.1649, 0.5169, 0.9955], ["S", 0.1651, 0.518, 0.1155], ["Mo", 0.4983, 0.3506, 0.0557], ["S", 0.1647, 0.018, 0.9956], ["S", 0.166, 0.0176, 0.1156], ["Mo", 0.6643, 0.6835, 0.0559], ["S", 0.3315, 0.3506, 0.9958], ["S", 0.3319, 0.3512, 0.1157], ["Mo", 0.8325, 0.0182, 0.0557], ["S", 0.4983, 0.6837, 0.9955], ["S", 0.4979, 0.6846, 0.1156], ["Mo", 0.6647, 0.1847, 0.0552], ["S", 0.3317, 0.8507, 0.9951], ["S", 0.331, 0.8505, 0.1147], ["Mo", 0.8316, 0.5177, 0.0556], ["S", 0.4983, 0.185, 0.9953], ["S", 0.4981, 0.1836, 0.1154], ["Mo", 0.9993, 0.8509, 0.0558], ["S", 0.6646, 0.5173, 0.9958], ["S", 0.6649, 0.5172, 0.1157], ["Mo", 0.9983, 0.3511, 0.0557], ["S", 0.6657, 0.018, 0.9954], ["S", 0.6653, 0.0182, 0.1147], ["Hf", 0.8212, 0.1556, 0.4473], ["Hf", 0.1196, 0.6094, 0.341], ["O", 0.3521, 0.4321, 0.7518], ["O", 0.2239, 0.1916, 0.6122], ["O", 0.7899, 0.9814, 0.4057], ["Ga", 0.2638, 0.884, 0.7254], ["O", 0.5709, 0.8779, 0.3316], ["O", 0.429, 0.3166, 0.5224], ["Hf", 0.1021, 0.0164, 0.669], ["Hf", 0.0254, 0.8767, 0.475], ["Hf", 0.6741, 0.8177, 0.4552], ["O", 0.9319, 0.0053, 0.6029], ["Hf", 0.3634, 0.132, 0.4836], ["Hf", 0.071, 0.1679, 0.5569], ["O", 0.0611, 0.4254, 0.2965], ["O", 0.6649, 0.8298, 0.609], ["O", 0.1518, 0.5677, 0.498], ["O", 0.5911, 0.6624, 0.4], ["O", 0.8929, 0.6555, 0.6921], ["Hf", 0.957, 0.6456, 0.6168], ["O", 0.4142, 0.1052, 0.5707], ["O", 0.8855, 0.8482, 0.8047], ["Hf", 0.5644, 0.0472, 0.5377], ["Hf", 0.4594, 0.7385, 0.6362], ["O", 0.7232, 0.0184, 0.7936], ["O", 0.2671, 0.5362, 0.6527], ["O", 0.8631, 0.9038, 0.4999], ["O", 0.2113, 0.9952, 0.4299], ["O", 0.3257, 0.8223, 0.8572], ["O", 0.4645, 0.9003, 0.5931], ["Ga", 0.1915, 0.3837, 0.7922], ["O", 0.1581, 0.7082, 0.5803], ["O", 0.8033, 0.7467, 0.3185], ["O", 0.0283, 0.5202, 0.6507], ["Ga", 0.8958, 0.78, 0.7421], ["O", 0.2359, 0.5107, 0.8415], ["Hf", 0.7914, 0.7922, 0.5652], ["O", 0.8851, 0.0995, 0.3037], ["O", 0.6869, 0.6096, 0.7488], ["O", 0.1955, 0.5567, 0.4012], ["O", 0.0708, 0.8605, 0.6188], ["O", 0.4282, 0.4487, 0.5987], ["Ga", 0.5658, 0.9213, 0.7569], ["O", 0.7561, 0.6264, 0.6094], ["O", 0.8955, 0.929, 0.7003], ["O", 0.0657, 0.7172, 0.4505], ["O", 0.4461, 0.2615, 0.4191], ["O", 0.7216, 0.2176, 0.3932], ["Hf", 0.1574, 0.5189, 0.5793], ["O", 0.3001, 0.6935, 0.297], ["Ga", 0.6414, 0.3186, 0.4215], ["O", 0.2963, 0.0201, 0.6704], ["O", 0.9975, 0.1837, 0.4862], ["O", 0.1421, 0.2099, 0.6978], ["Ga", 0.3947, 0.0162, 0.8336], ["O", 0.9867, 0.2631, 0.393], ["Hf", 0.2096, 0.9455, 0.3557], ["O", 0.9075, 0.4834, 0.3502], ["O", 0.1943, 0.6972, 0.7589], ["O", 0.4783, 0.3321, 0.6681], ["O", 0.3738, 0.6383, 0.565], ["Hf", 0.4319, 0.7057, 0.365], ["Ga", 0.5199, 0.6077, 0.7527], ["O", 0.1564, 0.0559, 0.5176], ["O", 0.4956, 0.9323, 0.2228], ["O", 0.5157, 0.6017, 0.6797], ["Hf", 0.2731, 0.7546, 0.4575], ["O", 0.5462, 0.1202, 0.8718], ["O", 0.0844, 0.0192, 0.3386], ["Hf", 0.3256, 0.3852, 0.6711], ["O", 0.052, 0.7483, 0.3376], ["Hf", 0.6721, 0.5212, 0.6761], ["O", 0.2033, 0.3831, 0.5311], ["Ga", 0.9944, 0.2235, 0.7241], ["O", 0.7469, 0.3974, 0.6542], ["O", 0.8645, 0.0223, 0.8965], ["O", 0.5813, 0.1883, 0.4822], ["O", 0.7243, 0.1656, 0.5801], ["O", 0.7734, 0.5016, 0.4462], ["O", 0.623, 0.6762, 0.5158], ["O", 0.46, 0.7635, 0.4436], ["O", 0.3421, 0.4447, 0.4482], ["O", 0.3777, 0.0371, 0.3138], ["O", 0.891, 0.8084, 0.4125], ["O", 0.8449, 0.1604, 0.6809], ["Hf", 0.5334, 0.0103, 0.2914], ["O", 0.9191, 0.3631, 0.4702], ["Hf", 0.8502, 0.3089, 0.6269], ["Hf", 0.834, 0.6266, 0.3676], ["O", 0.0865, 0.4129, 0.7397], ["O", 0.1028, 0.9019, 0.7343], ["Hf", 0.1258, 0.3897, 0.4545], ["O", 0.5975, 0.8945, 0.6906], ["O", 0.9309, 0.7204, 0.5326], ["O", 0.6432, 0.4516, 0.3613], ["O", 0.6717, 0.9876, 0.491], ["O", 0.9172, 0.4729, 0.5667], ["O", 0.0277, 0.3066, 0.5994], ["O", 0.4273, 0.9699, 0.7666], ["O", 0.038, 0.1968, 0.7932], ["Hf", 0.47, 0.4524, 0.3876], ["Ga", 0.418, 0.267, 0.5953], ["Ga", 0.1586, 0.5804, 0.7022], ["O", 0.3821, 0.5117, 0.3375], ["O", 0.2552, 0.0545, 0.8317], ["Hf", 0.4219, 0.5011, 0.5259], ["Hf", 0.8821, 0.0136, 0.8232], ["O", 0.3003, 0.7827, 0.6704], ["O", 0.3519, 0.9294, 0.4991], ["Ga", 0.7788, 0.9681, 0.6594], ["Hf", 0.8679, 0.2809, 0.334], ["Hf", 0.8842, 0.9354, 0.3464], ["O", 0.4739, 0.7324, 0.7815], ["Hf", 0.286, 0.9063, 0.6077], ["O", 0.292, 0.805, 0.381], ["O", 0.7056, 0.1894, 0.2865], ["Ga", 0.2959, 0.6786, 0.8124], ["Hf", 0.9341, 0.5429, 0.4933], ["H", 0.3157, 0.6547, 0.2662], ["H", 0.8441, 0.0808, 0.2699], ["H", 0.5511, 0.9661, 0.1921], ["H", 0.1328, 0.4004, 0.2912], ["H", 0.6233, 0.1073, 0.8615], ["H", 0.1844, 0.9981, 0.8064], ["H", 0.3308, 0.8087, 0.8936], ["H", 0.8554, 0.9555, 0.9223]]}, "definitions": "The barrier for holes is the channel's valence edge less the insulator's, and that for electrons is the insulator's conduction edge less the channel's. By our own rule, the glass's valence edge passes over one filled level for every 20 anions, which in oxides usually puts it 0.2 to 0.7 eV under the highest, and with nitrogen can put it further. Its conduction edge passes over up to as many empty levels that are spread over fewer than ten atoms.", "run_times": ["r²SCAN and HSE06 on the channel in our DFT code, 2 runs (3 to 12 atoms): 8 to 30 s each on 16 vCPUs (AMD EPYC, Intel Xeon).", "melt, quench and vibrations of the glass with PET-MAD, 6 runs (114 atoms): 1,248 to 3,515 s each on 4 vCPUs (AMD EPYC, Intel Xeon).", "r²SCAN relaxation of the glass in our DFT code, 6 runs (114 atoms): 141 to 385 s each on 16 vCPUs (AMD EPYC).", "levels of the glass in our DFT code, once with HSE06 and twice with dielectric-dependent PBE0, 6 runs (114 atoms): 635 to 1,113 s each on 16 vCPUs (AMD EPYC, Intel Xeon).", "melt and quench of the film with PET-MAD, 16 runs (126 atoms): 1,435 to 2,856 s each on 4 vCPUs (AMD EPYC, Intel Xeon).", "relaxation of the sheet on the film with PET-MAD and D3, 16 runs (162 atoms): 470 to 765 s each on 4 vCPUs (AMD EPYC).", "r²SCAN+rVV10 relaxation of the stack in our DFT code, 16 runs (162 atoms): 79 to 251 s each on 16 vCPUs (AMD EPYC, Intel Xeon)."]}